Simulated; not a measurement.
{"formula": "CrCo3As4", "space_group": "Pm", "property": "Bader charges", "method": {"name": "r²SCAN, with Bader's analysis of the density", "program": "our DFT code", "known_error": "In our tests on over 100 crystals, our DFT code's and VASP's mean charges of an element differed by 0.01 e in the median, and by about 0.3 e at most, in perchlorates, where our DFT code's match a calculation with all the electrons."}, "notes": ["Sites are numbered by element in the order of the structure's list, and are given only where an element's atoms differ by 0.05 e or more.", "A Bader charge is not an oxidation state: in a salt it's usually smaller, and in an alloy it also counts how the atoms share the space.", "Our own script averages the atoms' charges, and gives any maximum of the density on a bond between two like atoms of a non-metal or metalloid to those atoms.", "Electrons between the atoms, as in an electride, count as an atom's unless the density has a maximum there.", "The remaining notes are on the crystal's structure and ground state.", "r²SCAN puts the magnetic metals Cr, Fe and Co too low in energy beside many of their compounds, so one that has been made can seem unstable, most of all where that element is among its competing phases.", "r²SCAN can give a metal moments that are too large, or that the real one lacks, and can choose the wrong order."], "caution": "The crystal's structure or ground state is in some doubt; see the notes after the results.", "values": {"mean_charges_e": {"Cr": 0.93, "Co": 0.2, "As": -0.38}, "charges_of_unlike_sites_e": {"Co1": 0.17, "Co2": 0.19, "Co3": 0.25, "As1": -0.35, "As2": -0.31, "As3": -0.42, "As4": -0.46}, "mean_basin_volumes_Å3": {"Cr": 10.3, "Co": 10.9, "As": 17.6}}, "structure": {"cell": {"a": 5.184, "b": 3.559, "c": 6.132, "beta": 90.39}, "sites": [["Cr", "1a", 0, 0, 0], ["Co", "1a", 0.4997, 0, 0.0488], ["Co", "1b", 0.4927, 0.5, 0.5064], ["Co", "1b", 0.9951, 0.5, 0.5642], ["As", "1a", 0.2217, 0, 0.3695], ["As", "1a", 0.7124, 0, 0.6845], ["As", "1b", 0.2974, 0.5, 0.8537], ["As", "1b", 0.7666, 0.5, 0.2041]], "relaxed_in": "r²SCAN", "starting_structure": "a calculated one, made by putting other elements into a structure from the Materials Project or the Crystallography Open Database and relaxing it with the learned potential PET-OMat"}, "ground_state": {"method": "r²SCAN", "program": "our DFT code", "energy_above_hull_meV_per_atom": 55, "magnetic_order": "antiferromagnetic"}, "notes_on_the_results": {"notes": ["The remaining notes are on the crystal's structure and ground state.", "Against the structure on which the magnetic orders were first compared, the lowest one's relaxation strains the crystal by up to 1.9% and shifts atoms by up to 0.07 Å."]}, "run_times": {"this_property": ["Our DFT code, r²SCAN single point with Bader charges (16 atoms, 384 k-points, spin-polarised): 3.7 min on 16 vCPUs (AMD EPYC)."]}}